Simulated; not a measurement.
{"formula": "PdIn2", "space_group": "Fm-3m", "property": "orbital make-up of the electronic states", "method": {"name": "r²SCAN, with Löwdin's projections of the states", "program": "our DFT code", "known_error": "In our tests on 61 crystals, our DFT code and VASP agreed within 0.05 eV on a centre and 1 point on a share nine times in ten, but another choice of orbitals often changes a share by 10 to 60% of itself, and typically moves a centre by 0.1 eV, or by 0.3 for an early metal's d and 0.7 for a metal's p."}, "notes": ["Our DFT code projects the states on free atoms' orbitals, made orthogonal by Löwdin's method, and our own script averages over energy, so counts and shares are approximate.", "A shell's centre is the mean energy of the middle 80% of its filled states, over all its element's atoms, and its marks are the means around their 10% and 90% points. Its count includes its share of the bonds, so a formally empty shell has one too.", "Energies are from the Fermi level, and states are counted down to −12 eV, or −17 for In 5s and In 5p. A shell may have gaps between its marks, so its centre is a mean and needn't be a level. Weight in a distant band can pull a mark far out, and the centre too.", "Densities of states are of both spins, and are converged to about 5%, except beside narrow peaks and in dips. Those at the Fermi level are averaged over about 0.1 eV, so beside a steep edge they take in its tail.", "The rest of the states lies in shells that aren't named, such as most elements' outer s, or in no orbital, as between the atoms. Most metals' empty p shells aren't projected on, so their neighbours' counts and shares take in part of that weight.", "These states are calculated without spin–orbit coupling, which would split In 5p."], "caution": "The crystal's structure or ground state is in some doubt; see the notes after the results.", "values": {"filled_shells": {"Pd 4d": {"electrons_per_atom": 9.3, "centre_eV": -3.42, "lower_mark_eV": -4.7, "upper_mark_eV": -2.3}, "In 5s": {"electrons_per_atom": 1.1, "centre_eV": -5.72, "lower_mark_eV": -8.3, "upper_mark_eV": -1.4}, "In 5p": {"electrons_per_atom": 1.9, "centre_eV": -3.19, "lower_mark_eV": -7.1, "upper_mark_eV": -0.5}}, "states_at_the_fermi_level_per_eV_per_atom": 0.37, "mean_states_per_eV_per_atom_in_ranges_from_the_fermi_level": {"−1.5 to 0 eV": 0.42, "−0.3 to 0 eV": 0.38, "0 to 0.3 eV": 0.35, "0 to 1.5 eV": 0.33}, "shares_at_the_fermi_level_percent": {"In 5p": 66, "Pd 4d": 15, "In 5s": 13, "the rest": 5}, "states_at_the_fermi_level_per_eV_per_atom_of_its_element": {"Pd 4d": 0.17, "In 5s": 0.073, "In 5p": 0.36}}, "structure": {"cell": {"a": 6.394}, "sites": [["Pd", "4a", 0, 0, 0], ["In", "8c", 0.25, 0.25, 0.25]], "relaxed_in": "r²SCAN", "starting_structure": "a calculated one, made by putting other elements into a structure from the Materials Project or the Crystallography Open Database and relaxing it with the learned potential PET-OMat"}, "ground_state": {"method": "r²SCAN", "program": "our DFT code", "energy_above_hull_meV_per_atom": 9, "magnetic_order": "none"}, "notes_on_the_results": {"notes": ["Within 1.5 eV of the Fermi level the density of states, per eV and atom and averaged over about 0.1 eV, is highest (0.47) at −1.15 eV. Within 1.5 eV of the Fermi level it is lowest (0.30) at +0.85 eV.", "The remaining notes are on the crystal's structure and ground state.", "Learned potentials relaxed some other structures of this formula and put them higher, and DFT didn't calculate them, so one may still be lower."]}, "run_times": {"this_property": ["Our DFT code, r²SCAN single point with density of states (3 atoms, 10×10×10 k-mesh, 18×18×18 k-mesh for the density of states): 19 s on 4 vCPUs (Intel Xeon)."]}}